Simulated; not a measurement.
{"formula": "BaMg2PdZn", "space_group": "P4/mmm", "property": "Bader charges", "method": {"name": "r²SCAN, with Bader's analysis of the density", "program": "our DFT code", "known_error": "In our tests on over 100 crystals, our DFT code's and VASP's mean charges of an element differed by 0.01 e in the median, and by about 0.3 e at most, in perchlorates, where our DFT code's match a calculation with all the electrons."}, "notes": ["A Bader charge is not an oxidation state: in a salt it's usually smaller, and in an alloy it also counts how the atoms share the space.", "Our own script averages the atoms' charges, and gives any maximum of the density on a bond between two like atoms of a non-metal or metalloid to those atoms.", "Electrons between the atoms, as in an electride, count as an atom's unless the density has a maximum there."], "caution": "The crystal's structure or ground state is in some doubt; see the notes after the results.", "values": {"mean_charges_e": {"Ba": 1.04, "Mg": 1.15, "Pd": -3.09, "Zn": -0.25}, "mean_basin_volumes_Å3": {"Ba": 31.8, "Mg": 12.5, "Pd": 47.2, "Zn": 25.6}}, "structure": {"cell": {"a": 5.078, "c": 5.028}, "sites": [["Ba", "1a", 0, 0, 0], ["Mg", "2e", 0, 0.5, 0.5], ["Pd", "1d", 0.5, 0.5, 0.5], ["Zn", "1c", 0.5, 0.5, 0]], "relaxed_in": "r²SCAN", "starting_structure": "a calculated one from the Alexandria database"}, "ground_state": {"method": "r²SCAN", "program": "our DFT code", "energy_above_hull_meV_per_atom": 85, "magnetic_order": "ferromagnetic"}, "notes_on_the_results": {"notes": ["The remaining notes are on the crystal's structure and ground state.", "DFT often gives a metal weak moments that the real one lacks, so this one's may not be real."]}, "run_times": {"this_property": ["Our DFT code, r²SCAN single point with Bader charges (5 atoms, 686 k-points, spin-polarised): 87 s on 4 vCPUs (Intel Xeon)."]}}